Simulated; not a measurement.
{"subject": "A step of wet etching: the Ge–N bond of GeF₃–NH₂, attacked in water by HF₂⁻, with 3 further water molecules", "context": "The cluster is a free molecule that stands for one site of the oxidised surface of a nitride of Ge, with no lattice to hold it. The etchant is met in buffered and dilute HF. Clusters and etchants are crossed systematically, so this needn't be a workable etch, and one step's rate isn't a film's etch rate.", "cluster_smiles": "[F][Ge:1]([F])([F])[NH2:2]", "etchant_smiles": "[F-:3].F", "numbered_atoms": "1 is the centre, 2 leaves it, and 3 or an atom like it attacks. Protons on N, O, S and halogens are free to move, so the names are of the starting forms.", "total_charge": -1, "method": {"search": "A learned potential (OrbMol-v2), with a correction for the solvent that we fitted to DFT, searched at random for the complexes, intermediates and saddles, with protons passing directly or by way of the other molecules. It kept only paths on which the named etchant breaks the named bond, though a water may bind the centre too, and which leave the cluster's other bonds whole. So an attack by another of the molecules, on another bond or on a capping group may be faster. Most of that search ran on a quicker network that we taught to copy the potential, which then refined the lowest. All structures are closed shells, so no path by way of radicals, or of the solid's own electrons and holes, was searched.", "structures_and_vibrations": "B3LYP-D4 in PySCF, in a C-PCM continuum of water with SMD's radii (but at least 2 Å for metals), then converged the lowest candidates, followed each saddle downhill to both its ends by relaxations in short steps, and gave the vibrations, by differences of its forces. Its basis is def2-SVP on H to F, and def2-TZVP on heavier atoms without the main groups' f functions, with diffuse functions on N, chalcogens and halogens. Every structure, vibration and energy here is from DFT or beyond. ", "energies": "Final energies are single points by PySCF, in the def2-TZVPD basis with density fitting, in SMD's continuum of water at 25 °C, with SMD18's radii for Br and I and at least 2 Å for each metal. Elements past Kr have def2's scalar-relativistic core potentials, and there is no other relativity, no spin–orbit coupling and no counterpoise correction. The second continuum is C-PCM, with 1.2 times the van der Waals radii (1.32 Å for H, and at least 2.4 Å for metals) and no surface tensions. The values in a vacuum are on the same structures. There most ions with two or more negative charges don't bind their last electrons, which only the basis holds in. CCSD(T) is a composite estimate of its basis limit in a vacuum, with ωB97M-V's solvation energy added: Hartree–Fock in quadruple zeta, MP2's correlation extrapolated from triple and quadruple zeta (both by PySCF), and Psi4's DLPNO-CCSD(T) less its local MP2 in triple zeta, with its normal cut-offs, but for a tight one on pairs and looser ones on triples. The bases are jun-cc-pV(n+d)Z for H, B to F and Al to Cl, cc-pwCVnZ for the d block, and aug-cc-pwCVnZ less its highest diffuse shell for the heavier p block, with core potentials from Cu on. The d block's outer cores and the heavier p block's d shells are correlated, and other cores are frozen. On 14 small reactions of ours, the local approximation was 0.014 eV (0.6% of their mean size) from canonical CCSD(T) on average, and at most 0.04 eV (3%), and bound every complex a little too weakly.", "charges_and_bond_orders": "Charges, Wiberg's bond orders (both in intrinsic atomic orbitals) and frontier levels are ωB97M-V's in SMD. Atoms are numbered by their lines in that point's own structure, and angles are in degrees.", "free_energies": "A free energy adds to each method's energy the zero-point and thermal terms of a rigid rotor and harmonic oscillator, with Grimme's free-rotor entropy for soft modes, at 1 mol/L. Each state is the lowest arrangement that was found for it, with no symmetry number or entropy of conformers, so values are for one bond. Changes of conformer and of hydrogen bonds, the moves of protons away from an intermediate's centre or within the reactants' and products' complexes, and a metal's uptake of water are all taken to be fast.", "barriers_and_rates": "The barrier is the largest rise in free energy along the path, from the separate reactants, their complex, or any intermediate that is reached before that rise's top. B3LYP-D4, with estimated thermal terms, judges which minima off the path are so reached. But where such a minimum seemed deep enough to raise the barrier, and its way in lay within about 30 kJ/mol of that top, ωB97M-V at 25 °C settles it for all methods. Every method's barrier is along the path that is lowest by ωB97M-V, which needn't be its own lowest. Rates are Eyring's, with no tunnelling or recrossing. The continuum is that of pure water at 25 °C at every temperature, which is a rough stand-in for a hot or concentrated bath, and its own entropy is counted in the energy. Bringing molecules together costs a gas's entropy here, so a barrier from the separate reactants probably grows too fast with temperature, by roughly 15 kJ/mol in 100 K, and these rates give no reliable activation energy."}, "known_errors": "These calculations missed their check against measurements, in every method. On 31 measured rates of molecules in water, ωB97M-V's barriers are 13 kJ/mol (17%) off on average, which is over a hundredfold in rate. It orders 49 of 53 clearly different pairs of molecules' rates rightly, but its differences are about as far off as the measured ones are large. Against 19 etch rates of Si, Ge and their compounds, each taken as one site's barrier, it's 27 kJ/mol (30%) off, and orders only 16 of 21 clear pairs rightly, so it doesn't predict selectivities. Its 22 activation energies are 30 kJ/mol (51%) too low on average. No molecule tested an oxidation, fluoride's attack on Si, or any bond of Si or Ge but Si–O, and nothing tested HfO₂, ZrO₂, a low-k film or any III–V compound but AlN. In our own tests, three new searches in place of the one, with an earlier and less thorough way of following them up, moved 102 barriers by 4 kJ/mol (6%) on average, 13 of them by over 10, and by at most 26. Converging and vibrating the structures again in a triple-zeta basis on every atom moved 21 smaller cases' barriers by 1.2 kJ/mol (1.4%) on average, and by at most 4. The forces leave out the grid's response. Adding it, on a finer grid, moved 34 structures' free energies by 0.3 kJ/mol on average (0.4% of a typical barrier), and by at most 3.", "separate_reactants": {"about": "The zero of every level is the cluster alone at 1 mol/L, and the etchant together with its waters at 1 mol/L, each in the continuum. The etchant's waters are arranged as in a further search, for forms with fewer hydrogen bonds, whose softer vibrations lower the free energy. ", "cluster": {"centre": "Ge2", "centre's_charge": 1.94, "centre's_neighbours": [{"atoms": "Ge2–N1", "group": "NH₂, which leaves", "length_ang": 1.785, "bond_order": 0.96, "charge": -0.97, "hydrogen_bonds_accepted": 0}, {"atoms": "Ge2–F3", "group": "F", "length_ang": 1.741, "bond_order": 0.66, "charge": -0.56, "hydrogen_bonds_accepted": 0, "angle_from_the_leaving_atom": 112}, {"atoms": "Ge2–F4", "group": "F", "length_ang": 1.741, "bond_order": 0.66, "charge": -0.56, "hydrogen_bonds_accepted": 0, "angle_from_the_leaving_atom": 112}, {"atoms": "Ge2–F5", "group": "F", "length_ang": 1.75, "bond_order": 0.65, "charge": -0.56, "hydrogen_bonds_accepted": 0, "angle_from_the_leaving_atom": 121}], "highest_filled_eV": -11.153, "lowest_empty_eV": 0.429}, "etchant_with_its_waters": {"molecules": "HF₂⁻ + 3 H₂O", "highest_filled_eV": -11.33, "imaginary_modes_counted_as_real_per_cm": ["52i"]}}, "mechanism": "associative: the centre takes a new group, and the bond breaks afterwards", "lowest_path_found": [{"point": "the reactants' complex", "molecules": "GeH₂NF₃ + HF₂⁻ + 3 H₂O", "free_energy_at_25_C_kJ_per_mol": {"ωB97M-V": 35.2, "PBE0-D3(BJ)": 32.5, "r²SCAN-D4": 27.8, "LC-ωPBE-D3(BJ)": 40.5, "ωB97M-V in C-PCM": 40.1}, "energy_without_thermal_terms_by_ωB97M-V_kJ_per_mol": -32.3, "centre": "Ge2", "centre's_charge": 1.92, "centre's_neighbours": [{"atoms": "Ge2–N5", "group": "NH₂, which leaves", "length_ang": 1.786, "bond_order": 0.95, "charge": -0.96, "hydrogen_bonds_accepted": 1}, {"atoms": "Ge2–F1", "group": "F", "length_ang": 1.753, "bond_order": 0.64, "charge": -0.55, "hydrogen_bonds_accepted": 1, "angle_from_the_leaving_atom": 120}, {"atoms": "Ge2–F3", "group": "F", "length_ang": 1.74, "bond_order": 0.67, "charge": -0.55, "hydrogen_bonds_accepted": 0, "angle_from_the_leaving_atom": 113}, {"atoms": "Ge2–F4", "group": "F", "length_ang": 1.74, "bond_order": 0.66, "charge": -0.55, "hydrogen_bonds_accepted": 0, "angle_from_the_leaving_atom": 113}]}, {"point": "held point 1", "what": "No lower saddle was found for this part, in which Ge2–O9 forms. In its place this is the structure relaxed with Ge2–O9 held apart, from which DFT falls to the bonded side when it's let go.", "force_left_on_that_bond_eV_per_ang": 0.02, "free_energy_at_25_C_kJ_per_mol": {"ωB97M-V": 40.1, "PBE0-D3(BJ)": 36.9, "r²SCAN-D4": 32.6, "LC-ωPBE-D3(BJ)": 44.8, "ωB97M-V in C-PCM": 36.9}, "energy_without_thermal_terms_by_ωB97M-V_kJ_per_mol": -31.4, "centre": "Ge2", "centre's_charge": 1.92, "centre's_neighbours": [{"atoms": "Ge2–N5", "group": "NH₂, which leaves", "length_ang": 1.787, "bond_order": 0.94, "charge": -0.96, "hydrogen_bonds_accepted": 1}, {"atoms": "Ge2–F1", "group": "F", "length_ang": 1.747, "bond_order": 0.65, "charge": -0.55, "hydrogen_bonds_accepted": 0, "angle_from_the_leaving_atom": 120}, {"atoms": "Ge2–F3", "group": "F", "length_ang": 1.744, "bond_order": 0.66, "charge": -0.56, "hydrogen_bonds_accepted": 0, "angle_from_the_leaving_atom": 112}, {"atoms": "Ge2–F4", "group": "F", "length_ang": 1.74, "bond_order": 0.66, "charge": -0.55, "hydrogen_bonds_accepted": 0, "angle_from_the_leaving_atom": 114}, {"atoms": "Ge2–O9", "group": "OH₂", "length_ang": 3.459, "bond_order": 0, "charge": -0.8, "hydrogen_bonds_accepted": 1, "angle_from_the_leaving_atom": 77}]}, {"point": "intermediate 1", "what": "an adduct", "molecules": "GeH₄NOF₃ + HF₂⁻ + 2 H₂O", "free_energy_at_25_C_kJ_per_mol": {"ωB97M-V": -2.3, "PBE0-D3(BJ)": -6.4, "r²SCAN-D4": -19.1, "LC-ωPBE-D3(BJ)": -0.1, "ωB97M-V in C-PCM": -13.8}, "energy_without_thermal_terms_by_ωB97M-V_kJ_per_mol": -83.7, "centre": "Ge2", "centre's_charge": 1.83, "centre's_neighbours": [{"atoms": "Ge2–N5", "group": "NH₂, which leaves", "length_ang": 1.827, "bond_order": 0.84, "charge": -0.96, "hydrogen_bonds_accepted": 1}, {"atoms": "Ge2–F1", "group": "F", "length_ang": 1.827, "bond_order": 0.52, "charge": -0.64, "hydrogen_bonds_accepted": 0, "angle_from_the_leaving_atom": 94}, {"atoms": "Ge2–F3", "group": "F", "length_ang": 1.783, "bond_order": 0.6, "charge": -0.58, "hydrogen_bonds_accepted": 0, "angle_from_the_leaving_atom": 128}, {"atoms": "Ge2–F4", "group": "F", "length_ang": 1.832, "bond_order": 0.51, "charge": -0.64, "hydrogen_bonds_accepted": 0, "angle_from_the_leaving_atom": 93}, {"atoms": "Ge2–O9", "group": "OH₂", "length_ang": 1.868, "bond_order": 0.56, "charge": -0.71, "hydrogen_bonds_accepted": 0, "angle_from_the_leaving_atom": 118}]}, {"point": "saddle 1", "what": "Between the two ends of its descents, H13 moves from F7 to F6 and H14 moves from O9 to O8.", "unstable_mode_per_cm": "427i", "that_mode_mostly_changes": ["O8–H14", "O9–H14"], "free_energy_at_25_C_kJ_per_mol": {"ωB97M-V": 0.5, "PBE0-D3(BJ)": -7.1, "r²SCAN-D4": -21.0, "LC-ωPBE-D3(BJ)": 0.3, "ωB97M-V in C-PCM": -9.5}, "energy_without_thermal_terms_by_ωB97M-V_kJ_per_mol": -73.6, "centre": "Ge2", "centre's_charge": 1.83, "centre's_neighbours": [{"atoms": "Ge2–N5", "group": "NH₂, which leaves", "length_ang": 1.833, "bond_order": 0.82, "charge": -0.96, "hydrogen_bonds_accepted": 1}, {"atoms": "Ge2–F1", "group": "F", "length_ang": 1.836, "bond_order": 0.51, "charge": -0.64, "hydrogen_bonds_accepted": 0, "angle_from_the_leaving_atom": 94}, {"atoms": "Ge2–F3", "group": "F", "length_ang": 1.784, "bond_order": 0.6, "charge": -0.59, "hydrogen_bonds_accepted": 0, "angle_from_the_leaving_atom": 126}, {"atoms": "Ge2–F4", "group": "F", "length_ang": 1.836, "bond_order": 0.51, "charge": -0.65, "hydrogen_bonds_accepted": 0, "angle_from_the_leaving_atom": 92}, {"atoms": "Ge2–O9", "group": "OH₂", "length_ang": 1.847, "bond_order": 0.6, "charge": -0.74, "hydrogen_bonds_accepted": 0, "angle_from_the_leaving_atom": 120}], "other_changing_bonds": [{"atoms": "F6–H13", "length_ang": 1.192, "bond_order": 0.37}, {"atoms": "F7–H13", "length_ang": 1.101, "bond_order": 0.45}, {"atoms": "O8–H14", "length_ang": 1.285, "bond_order": 0.35}, {"atoms": "O9–H14", "length_ang": 1.148, "bond_order": 0.48}]}, {"point": "intermediate 2", "what": "an adduct", "molecules": "GeH₃NOF₃⁻ + HF₂⁻ + H₃O⁺ + H₂O", "free_energy_at_25_C_kJ_per_mol": {"ωB97M-V": -10.8, "PBE0-D3(BJ)": -18.4, "r²SCAN-D4": -32.3, "LC-ωPBE-D3(BJ)": -11.3, "ωB97M-V in C-PCM": -19.5}, "energy_without_thermal_terms_by_ωB97M-V_kJ_per_mol": -91.9, "centre": "Ge2", "centre's_charge": 1.82, "centre's_neighbours": [{"atoms": "Ge2–N5", "group": "NH₂, which leaves", "length_ang": 1.866, "bond_order": 0.73, "charge": -0.91, "hydrogen_bonds_accepted": 1}, {"atoms": "Ge2–F1", "group": "F", "length_ang": 1.85, "bond_order": 0.5, "charge": -0.65, "hydrogen_bonds_accepted": 0, "angle_from_the_leaving_atom": 91}, {"atoms": "Ge2–F3", "group": "F", "length_ang": 1.789, "bond_order": 0.59, "charge": -0.59, "hydrogen_bonds_accepted": 0, "angle_from_the_leaving_atom": 123}, {"atoms": "Ge2–F4", "group": "F", "length_ang": 1.844, "bond_order": 0.5, "charge": -0.65, "hydrogen_bonds_accepted": 0, "angle_from_the_leaving_atom": 91}, {"atoms": "Ge2–O9", "group": "OH", "length_ang": 1.795, "bond_order": 0.73, "charge": -0.86, "hydrogen_bonds_accepted": 1, "angle_from_the_leaving_atom": 120}]}, {"point": "saddle 2", "what": "Between the two ends of its descents, H14 moves from F6 to O8, H15 moves from O8 to N5 and H17 moves from F7 to O9.", "unstable_mode_per_cm": "667i", "that_mode_mostly_changes": ["N5–H15", "O8–H15"], "free_energy_at_25_C_kJ_per_mol": {"ωB97M-V": -6.9, "PBE0-D3(BJ)": -18.9, "r²SCAN-D4": -33.6, "LC-ωPBE-D3(BJ)": -11.0, "ωB97M-V in C-PCM": -15.3}, "energy_without_thermal_terms_by_ωB97M-V_kJ_per_mol": -79.6, "centre": "Ge2", "centre's_charge": 1.82, "centre's_neighbours": [{"atoms": "Ge2–N5", "group": "NH₂, which leaves", "length_ang": 1.875, "bond_order": 0.71, "charge": -0.88, "hydrogen_bonds_accepted": 1}, {"atoms": "Ge2–F1", "group": "F", "length_ang": 1.784, "bond_order": 0.6, "charge": -0.59, "hydrogen_bonds_accepted": 0, "angle_from_the_leaving_atom": 121}, {"atoms": "Ge2–F3", "group": "F", "length_ang": 1.878, "bond_order": 0.46, "charge": -0.62, "hydrogen_bonds_accepted": 1, "angle_from_the_leaving_atom": 89}, {"atoms": "Ge2–F4", "group": "F", "length_ang": 1.837, "bond_order": 0.51, "charge": -0.65, "hydrogen_bonds_accepted": 0, "angle_from_the_leaving_atom": 91}, {"atoms": "Ge2–O10", "group": "OH", "length_ang": 1.778, "bond_order": 0.78, "charge": -0.88, "hydrogen_bonds_accepted": 0, "angle_from_the_leaving_atom": 122}], "other_changing_bonds": [{"atoms": "N5–H15", "length_ang": 1.38, "bond_order": 0.36}, {"atoms": "F6–H14", "length_ang": 1.287, "bond_order": 0.29}, {"atoms": "F7–H17", "length_ang": 1.057, "bond_order": 0.5}, {"atoms": "O8–H14", "length_ang": 1.095, "bond_order": 0.55}, {"atoms": "O8–H15", "length_ang": 1.147, "bond_order": 0.49}, {"atoms": "O9–H17", "length_ang": 1.325, "bond_order": 0.33}]}, {"point": "intermediate 3", "what": "an adduct", "molecules": "GeH₄NOF₃ + HF₂⁻ + 2 H₂O", "free_energy_at_25_C_kJ_per_mol": {"ωB97M-V": -38.1, "PBE0-D3(BJ)": -41.1, "r²SCAN-D4": -53.5, "LC-ωPBE-D3(BJ)": -37.7, "ωB97M-V in C-PCM": -47.8}, "energy_without_thermal_terms_by_ωB97M-V_kJ_per_mol": -122.0, "centre": "Ge2", "centre's_charge": 1.86, "centre's_neighbours": [{"atoms": "Ge2–N5", "group": "NH₃, which leaves", "length_ang": 1.942, "bond_order": 0.58, "charge": -0.76, "hydrogen_bonds_accepted": 0}, {"atoms": "Ge2–F1", "group": "F", "length_ang": 1.829, "bond_order": 0.52, "charge": -0.63, "hydrogen_bonds_accepted": 0, "angle_from_the_leaving_atom": 88}, {"atoms": "Ge2–F3", "group": "F", "length_ang": 1.776, "bond_order": 0.62, "charge": -0.58, "hydrogen_bonds_accepted": 0, "angle_from_the_leaving_atom": 119}, {"atoms": "Ge2–F4", "group": "F", "length_ang": 1.825, "bond_order": 0.52, "charge": -0.63, "hydrogen_bonds_accepted": 0, "angle_from_the_leaving_atom": 88}, {"atoms": "Ge2–O9", "group": "OH", "length_ang": 1.773, "bond_order": 0.79, "charge": -0.86, "hydrogen_bonds_accepted": 1, "angle_from_the_leaving_atom": 120}]}, {"point": "saddle 3", "what": "Between the two ends of its descents, Ge2–F7 forms and H16 moves from F7 to F6.", "unstable_mode_per_cm": "80i", "that_mode_mostly_changes": ["Ge2–F7"], "free_energy_at_25_C_kJ_per_mol": {"ωB97M-V": -26.4, "PBE0-D3(BJ)": -23.1, "r²SCAN-D4": -41.2, "LC-ωPBE-D3(BJ)": -20.8, "ωB97M-V in C-PCM": -35.8}, "energy_without_thermal_terms_by_ωB97M-V_kJ_per_mol": -111.5, "centre": "Ge2", "centre's_charge": 1.84, "centre's_neighbours": [{"atoms": "Ge2–N5", "group": "NH₃, which leaves", "length_ang": 2.001, "bond_order": 0.51, "charge": -0.75, "hydrogen_bonds_accepted": 0}, {"atoms": "Ge2–F1", "group": "F", "length_ang": 1.779, "bond_order": 0.58, "charge": -0.6, "hydrogen_bonds_accepted": 0, "angle_from_the_leaving_atom": 92}, {"atoms": "Ge2–F3", "group": "F", "length_ang": 1.832, "bond_order": 0.53, "charge": -0.59, "hydrogen_bonds_accepted": 1, "angle_from_the_leaving_atom": 172}, {"atoms": "Ge2–F4", "group": "F", "length_ang": 1.788, "bond_order": 0.58, "charge": -0.59, "hydrogen_bonds_accepted": 0, "angle_from_the_leaving_atom": 87}, {"atoms": "Ge2–F7", "group": "FH", "length_ang": 2.829, "bond_order": 0.07, "charge": -0.64, "hydrogen_bonds_accepted": 0, "angle_from_the_leaving_atom": 69}, {"atoms": "Ge2–O9", "group": "OH", "length_ang": 1.774, "bond_order": 0.79, "charge": -0.89, "hydrogen_bonds_accepted": 0, "angle_from_the_leaving_atom": 89}], "other_changing_bonds": [{"atoms": "F6–H16", "length_ang": 1.172, "bond_order": 0.38}, {"atoms": "F7–H16", "length_ang": 1.112, "bond_order": 0.43}]}, {"point": "intermediate 4", "what": "an adduct", "molecules": "GeH₄NOF₄⁻ + HF + 2 H₂O", "free_energy_at_25_C_kJ_per_mol": {"ωB97M-V": -92.6, "PBE0-D3(BJ)": -84.5, "r²SCAN-D4": -105.9, "LC-ωPBE-D3(BJ)": -86.4, "ωB97M-V in C-PCM": -99.5}, "energy_without_thermal_terms_by_ωB97M-V_kJ_per_mol": -179.5, "centre": "Ge2", "centre's_charge": 1.83, "centre's_neighbours": [{"atoms": "Ge2–N5", "group": "NH₃, which leaves", "length_ang": 2.02, "bond_order": 0.48, "charge": -0.75, "hydrogen_bonds_accepted": 0}, {"atoms": "Ge2–F1", "group": "F", "length_ang": 1.825, "bond_order": 0.52, "charge": -0.64, "hydrogen_bonds_accepted": 0, "angle_from_the_leaving_atom": 89}, {"atoms": "Ge2–F3", "group": "F", "length_ang": 1.82, "bond_order": 0.54, "charge": -0.63, "hydrogen_bonds_accepted": 0, "angle_from_the_leaving_atom": 176}, {"atoms": "Ge2–F4", "group": "F", "length_ang": 1.83, "bond_order": 0.52, "charge": -0.64, "hydrogen_bonds_accepted": 0, "angle_from_the_leaving_atom": 87}, {"atoms": "Ge2–F6", "group": "F", "length_ang": 1.853, "bond_order": 0.48, "charge": -0.62, "hydrogen_bonds_accepted": 1, "angle_from_the_leaving_atom": 88}, {"atoms": "Ge2–O10", "group": "OH", "length_ang": 1.892, "bond_order": 0.54, "charge": -0.8, "hydrogen_bonds_accepted": 1, "angle_from_the_leaving_atom": 93}]}, {"point": "saddle 4", "what": "Between the two ends of its descents, Ge2–N5 breaks.", "unstable_mode_per_cm": "87i", "that_mode_mostly_changes": ["Ge2–N5"], "free_energy_at_25_C_kJ_per_mol": {"ωB97M-V": -23.8, "PBE0-D3(BJ)": -16.0, "r²SCAN-D4": -35.9, "LC-ωPBE-D3(BJ)": -14.4, "ωB97M-V in C-PCM": -37.0}, "energy_without_thermal_terms_by_ωB97M-V_kJ_per_mol": -95.5, "centre": "Ge2", "centre's_charge": 1.89, "centre's_neighbours": [{"atoms": "Ge2–N5", "group": "NH₃, which leaves", "length_ang": 3.327, "bond_order": 0.04, "charge": -0.88, "hydrogen_bonds_accepted": 0}, {"atoms": "Ge2–F1", "group": "F", "length_ang": 1.823, "bond_order": 0.53, "charge": -0.63, "hydrogen_bonds_accepted": 0, "angle_from_the_leaving_atom": 73}, {"atoms": "Ge2–F3", "group": "F", "length_ang": 1.782, "bond_order": 0.59, "charge": -0.59, "hydrogen_bonds_accepted": 0, "angle_from_the_leaving_atom": 71}, {"atoms": "Ge2–F4", "group": "F", "length_ang": 1.819, "bond_order": 0.54, "charge": -0.63, "hydrogen_bonds_accepted": 0, "angle_from_the_leaving_atom": 103}, {"atoms": "Ge2–F6", "group": "F", "length_ang": 1.777, "bond_order": 0.59, "charge": -0.6, "hydrogen_bonds_accepted": 0, "angle_from_the_leaving_atom": 165}, {"atoms": "Ge2–O10", "group": "OH", "length_ang": 1.786, "bond_order": 0.74, "charge": -0.84, "hydrogen_bonds_accepted": 1, "angle_from_the_leaving_atom": 71}]}, {"point": "the products' complex", "molecules": "GeHOF₅²⁻ + NH₄⁺ + 2 H₂O", "free_energy_at_25_C_kJ_per_mol": {"ωB97M-V": -114.1, "PBE0-D3(BJ)": -101.9, "r²SCAN-D4": -126.8, "LC-ωPBE-D3(BJ)": -104.1, "ωB97M-V in C-PCM": -122.3}, "energy_without_thermal_terms_by_ωB97M-V_kJ_per_mol": -205.4, "centre": "Ge2", "centre's_charge": 1.85, "centre's_neighbours": [{"atoms": "Ge2–N5", "group": "NH₄, which leaves", "length_ang": 3.953, "bond_order": 0, "charge": -0.62, "hydrogen_bonds_accepted": 0}, {"atoms": "Ge2–F1", "group": "F", "length_ang": 1.837, "bond_order": 0.51, "charge": -0.65, "hydrogen_bonds_accepted": 0}, {"atoms": "Ge2–F3", "group": "F", "length_ang": 1.832, "bond_order": 0.52, "charge": -0.64, "hydrogen_bonds_accepted": 0}, {"atoms": "Ge2–F4", "group": "F", "length_ang": 1.837, "bond_order": 0.51, "charge": -0.65, "hydrogen_bonds_accepted": 0}, {"atoms": "Ge2–F6", "group": "F", "length_ang": 1.855, "bond_order": 0.47, "charge": -0.61, "hydrogen_bonds_accepted": 1}, {"atoms": "Ge2–F7", "group": "F", "length_ang": 1.868, "bond_order": 0.46, "charge": -0.62, "hydrogen_bonds_accepted": 1}, {"atoms": "Ge2–O10", "group": "OH", "length_ang": 1.858, "bond_order": 0.6, "charge": -0.88, "hydrogen_bonds_accepted": 1}]}], "barrier": {"at_25_C_kJ_per_mol": {"ωB97M-V": 68.8, "PBE0-D3(BJ)": 68.5, "r²SCAN-D4": 69.9, "LC-ωPBE-D3(BJ)": 72.1, "ωB97M-V in C-PCM": 62.4}, "range_over_the_methods_kJ_per_mol": 9.7, "that_range_as_percent_of_ωB97M-V's_barrier": 14, "by_ωB97M-V_it_runs": "from intermediate 4 to saddle 4", "its_parts_by_ωB97M-V_kJ_per_mol": {"energy_in_a_vacuum": 42.1, "the_continuum": 41.9, "zero_point_energy": -8.2, "thermal_enthalpy": 3.0, "minus_T_times_entropy": -10.0}, "the_same_rise_by_the_structures'_B3LYP-D4_kJ_per_mol": 74.5}, "rates": [{"celsius": 25, "barrier_by_ωB97M-V_kJ_per_mol": 68.8, "log10_of_the_rate_per_second_with_1_mol_per_L_of_etchant": {"ωB97M-V": 0.7, "PBE0-D3(BJ)": 0.8, "r²SCAN-D4": 0.5, "LC-ωPBE-D3(BJ)": 0.2, "ωB97M-V in C-PCM": 1.9}}, {"celsius": 80, "barrier_by_ωB97M-V_kJ_per_mol": 67.7, "log10_of_the_rate_per_second_with_1_mol_per_L_of_etchant": {"ωB97M-V": 2.9, "PBE0-D3(BJ)": 2.9, "r²SCAN-D4": 2.7, "LC-ωPBE-D3(BJ)": 2.4, "ωB97M-V in C-PCM": 3.8}}], "another_path": {"mechanism": "associative: the centre takes a new group, and the bond breaks afterwards", "points": ["the reactants' complex", "held point 1", "intermediate 1", "saddle 1", "intermediate 2", "saddle 2", "intermediate 3", "saddle 3", "intermediate 4", {"point": "saddle 5", "what": "Between the two ends of its descents, Ge2–O10 breaks and H19 moves from F7 to O10.", "unstable_mode_per_cm": "86i", "that_mode_mostly_changes": ["Ge2–O10"], "free_energy_at_25_C_kJ_per_mol": {"ωB97M-V": -20.1, "PBE0-D3(BJ)": -17.6, "r²SCAN-D4": -34.5, "LC-ωPBE-D3(BJ)": -14.8, "ωB97M-V in C-PCM": -23.9}, "energy_without_thermal_terms_by_ωB97M-V_kJ_per_mol": -108.0, "centre": "Ge2", "centre's_charge": 1.91, "centre's_neighbours": [{"atoms": "Ge2–N5", "group": "NH₃, which leaves", "length_ang": 1.938, "bond_order": 0.61, "charge": -0.77, "hydrogen_bonds_accepted": 0}, {"atoms": "Ge2–F1", "group": "F", "length_ang": 1.774, "bond_order": 0.62, "charge": -0.57, "hydrogen_bonds_accepted": 0, "angle_from_the_leaving_atom": 149}, {"atoms": "Ge2–F3", "group": "F", "length_ang": 1.815, "bond_order": 0.54, "charge": -0.59, "hydrogen_bonds_accepted": 1, "angle_from_the_leaving_atom": 88}, {"atoms": "Ge2–F4", "group": "F", "length_ang": 1.758, "bond_order": 0.62, "charge": -0.58, "hydrogen_bonds_accepted": 0, "angle_from_the_leaving_atom": 105}, {"atoms": "Ge2–F6", "group": "F", "length_ang": 1.799, "bond_order": 0.56, "charge": -0.61, "hydrogen_bonds_accepted": 0, "angle_from_the_leaving_atom": 88}, {"atoms": "Ge2–O10", "group": "OH₂", "length_ang": 3.283, "bond_order": 0.03, "charge": -0.8, "hydrogen_bonds_accepted": 1, "angle_from_the_leaving_atom": 80}]}, {"point": "intermediate 5", "what": "an adduct", "molecules": "GeH₃NF₄ + F⁻ + 3 H₂O", "free_energy_at_25_C_kJ_per_mol": {"ωB97M-V": -31.5, "PBE0-D3(BJ)": -32.0, "r²SCAN-D4": -44.8, "LC-ωPBE-D3(BJ)": -29.1, "ωB97M-V in C-PCM": -35.0}, "energy_without_thermal_terms_by_ωB97M-V_kJ_per_mol": -113.0, "centre": "Ge2", "centre's_charge": 1.91, "centre's_neighbours": [{"atoms": "Ge2–N5", "group": "NH₃, which leaves", "length_ang": 1.907, "bond_order": 0.64, "charge": -0.78, "hydrogen_bonds_accepted": 0}, {"atoms": "Ge2–F1", "group": "F", "length_ang": 1.81, "bond_order": 0.55, "charge": -0.62, "hydrogen_bonds_accepted": 0, "angle_from_the_leaving_atom": 90}, {"atoms": "Ge2–F3", "group": "F", "length_ang": 1.776, "bond_order": 0.61, "charge": -0.56, "hydrogen_bonds_accepted": 1, "angle_from_the_leaving_atom": 121}, {"atoms": "Ge2–F4", "group": "F", "length_ang": 1.766, "bond_order": 0.63, "charge": -0.57, "hydrogen_bonds_accepted": 0, "angle_from_the_leaving_atom": 121}, {"atoms": "Ge2–F7", "group": "F", "length_ang": 1.811, "bond_order": 0.55, "charge": -0.62, "hydrogen_bonds_accepted": 0, "angle_from_the_leaving_atom": 91}], "imaginary_modes_counted_as_real_per_cm": ["12i"]}, {"point": "saddle 6", "what": "Between the two ends of its descents, Ge2–F6 forms.", "unstable_mode_per_cm": "103i", "that_mode_mostly_changes": ["Ge2–F6"], "free_energy_at_25_C_kJ_per_mol": {"ωB97M-V": -22.5, "PBE0-D3(BJ)": -18.1, "r²SCAN-D4": -34.1, "LC-ωPBE-D3(BJ)": -18.0, "ωB97M-V in C-PCM": -29.1}, "energy_without_thermal_terms_by_ωB97M-V_kJ_per_mol": -103.1, "centre": "Ge2", "centre's_charge": 1.9, "centre's_neighbours": [{"atoms": "Ge2–N5", "group": "NH₃, which leaves", "length_ang": 1.928, "bond_order": 0.6, "charge": -0.76, "hydrogen_bonds_accepted": 0}, {"atoms": "Ge2–F1", "group": "F", "length_ang": 1.771, "bond_order": 0.62, "charge": -0.57, "hydrogen_bonds_accepted": 0, "angle_from_the_leaving_atom": 137}, {"atoms": "Ge2–F3", "group": "F", "length_ang": 1.764, "bond_order": 0.62, "charge": -0.58, "hydrogen_bonds_accepted": 0, "angle_from_the_leaving_atom": 113}, {"atoms": "Ge2–F4", "group": "F", "length_ang": 1.806, "bond_order": 0.55, "charge": -0.61, "hydrogen_bonds_accepted": 0, "angle_from_the_leaving_atom": 90}, {"atoms": "Ge2–F6", "group": "F", "length_ang": 2.981, "bond_order": 0.05, "charge": -0.71, "hydrogen_bonds_accepted": 3, "angle_from_the_leaving_atom": 59}, {"atoms": "Ge2–F7", "group": "F", "length_ang": 1.811, "bond_order": 0.55, "charge": -0.62, "hydrogen_bonds_accepted": 0, "angle_from_the_leaving_atom": 88}]}, {"point": "intermediate 6", "what": "an adduct", "molecules": "GeH₃NF₅⁻ + 3 H₂O", "free_energy_at_25_C_kJ_per_mol": {"ωB97M-V": -117.8, "PBE0-D3(BJ)": -106.7, "r²SCAN-D4": -128.5, "LC-ωPBE-D3(BJ)": -108.3, "ωB97M-V in C-PCM": -125.5}, "energy_without_thermal_terms_by_ωB97M-V_kJ_per_mol": -208.7, "centre": "Ge2", "centre's_charge": 1.86, "centre's_neighbours": [{"atoms": "Ge2–N5", "group": "NH₃, which leaves", "length_ang": 2.006, "bond_order": 0.5, "charge": -0.75, "hydrogen_bonds_accepted": 0}, {"atoms": "Ge2–F1", "group": "F", "length_ang": 1.845, "bond_order": 0.48, "charge": -0.61, "hydrogen_bonds_accepted": 1, "angle_from_the_leaving_atom": 90}, {"atoms": "Ge2–F3", "group": "F", "length_ang": 1.825, "bond_order": 0.52, "charge": -0.64, "hydrogen_bonds_accepted": 0, "angle_from_the_leaving_atom": 89}, {"atoms": "Ge2–F4", "group": "F", "length_ang": 1.847, "bond_order": 0.48, "charge": -0.61, "hydrogen_bonds_accepted": 1, "angle_from_the_leaving_atom": 88}, {"atoms": "Ge2–F6", "group": "F", "length_ang": 1.812, "bond_order": 0.55, "charge": -0.62, "hydrogen_bonds_accepted": 0, "angle_from_the_leaving_atom": 179}, {"atoms": "Ge2–F7", "group": "F", "length_ang": 1.825, "bond_order": 0.52, "charge": -0.64, "hydrogen_bonds_accepted": 0, "angle_from_the_leaving_atom": 89}]}, {"point": "saddle 7", "what": "Between the two ends of its descents, Ge2–N5 breaks.", "unstable_mode_per_cm": "108i", "that_mode_mostly_changes": ["Ge2–N5"], "free_energy_at_25_C_kJ_per_mol": {"ωB97M-V": -30.2, "PBE0-D3(BJ)": -19.3, "r²SCAN-D4": -40.6, "LC-ωPBE-D3(BJ)": -16.5, "ωB97M-V in C-PCM": -40.2}, "energy_without_thermal_terms_by_ωB97M-V_kJ_per_mol": -111.9, "centre": "Ge2", "centre's_charge": 1.94, "centre's_neighbours": [{"atoms": "Ge2–N5", "group": "NH₃, which leaves", "length_ang": 3.03, "bond_order": 0.07, "charge": -0.84, "hydrogen_bonds_accepted": 1}, {"atoms": "Ge2–F1", "group": "F", "length_ang": 1.778, "bond_order": 0.6, "charge": -0.59, "hydrogen_bonds_accepted": 0, "angle_from_the_leaving_atom": 79}, {"atoms": "Ge2–F3", "group": "F", "length_ang": 1.789, "bond_order": 0.57, "charge": -0.57, "hydrogen_bonds_accepted": 1, "angle_from_the_leaving_atom": 73}, {"atoms": "Ge2–F4", "group": "F", "length_ang": 1.803, "bond_order": 0.56, "charge": -0.58, "hydrogen_bonds_accepted": 1, "angle_from_the_leaving_atom": 96}, {"atoms": "Ge2–F6", "group": "F", "length_ang": 1.76, "bond_order": 0.61, "charge": -0.58, "hydrogen_bonds_accepted": 0, "angle_from_the_leaving_atom": 168}, {"atoms": "Ge2–F7", "group": "F", "length_ang": 1.793, "bond_order": 0.57, "charge": -0.6, "hydrogen_bonds_accepted": 0, "angle_from_the_leaving_atom": 71}]}, "the products' complex"], "barrier_at_25_C_kJ_per_mol": {"ωB97M-V": 87.6, "PBE0-D3(BJ)": 87.4, "r²SCAN-D4": 88.0, "LC-ωPBE-D3(BJ)": 91.8, "ωB97M-V in C-PCM": 85.3}}, "a_third_path": {"mechanism": "associative: the centre takes a new group, and the bond breaks afterwards", "points": ["the reactants' complex", {"point": "held point 2", "what": "No lower saddle was found for this part, in which Ge2–F6 forms. In its place this is the structure relaxed with Ge2–F6 held apart, from which DFT falls to the bonded side when it's let go.", "force_left_on_that_bond_eV_per_ang": 0.03, "free_energy_at_25_C_kJ_per_mol": {"ωB97M-V": 43.7, "PBE0-D3(BJ)": 39.3, "r²SCAN-D4": 34.3, "LC-ωPBE-D3(BJ)": 47.8, "ωB97M-V in C-PCM": 38.1}, "energy_without_thermal_terms_by_ωB97M-V_kJ_per_mol": -30.2, "centre": "Ge2", "centre's_charge": 1.92, "centre's_neighbours": [{"atoms": "Ge2–N5", "group": "NH₂, which leaves", "length_ang": 1.79, "bond_order": 0.94, "charge": -0.96, "hydrogen_bonds_accepted": 1}, {"atoms": "Ge2–F1", "group": "F", "length_ang": 1.745, "bond_order": 0.66, "charge": -0.56, "hydrogen_bonds_accepted": 0, "angle_from_the_leaving_atom": 112}, {"atoms": "Ge2–F3", "group": "F", "length_ang": 1.74, "bond_order": 0.66, "charge": -0.55, "hydrogen_bonds_accepted": 0, "angle_from_the_leaving_atom": 114}, {"atoms": "Ge2–F4", "group": "F", "length_ang": 1.745, "bond_order": 0.66, "charge": -0.55, "hydrogen_bonds_accepted": 0, "angle_from_the_leaving_atom": 118}, {"atoms": "Ge2–F6", "group": "F", "length_ang": 3.369, "bond_order": 0, "charge": -0.64, "hydrogen_bonds_accepted": 2, "angle_from_the_leaving_atom": 79}]}, {"point": "intermediate 7", "what": "an adduct", "molecules": "GeH₂NF₄⁻ + HF + 3 H₂O", "free_energy_at_25_C_kJ_per_mol": {"ωB97M-V": -28.2, "PBE0-D3(BJ)": -27.8, "r²SCAN-D4": -40.1, "LC-ωPBE-D3(BJ)": -22.6, "ωB97M-V in C-PCM": -35.6}, "energy_without_thermal_terms_by_ωB97M-V_kJ_per_mol": -107.6, "centre": "Ge2", "centre's_charge": 1.86, "centre's_neighbours": [{"atoms": "Ge2–N5", "group": "NH₂, which leaves", "length_ang": 1.83, "bond_order": 0.82, "charge": -0.95, "hydrogen_bonds_accepted": 1}, {"atoms": "Ge2–F1", "group": "F", "length_ang": 1.776, "bond_order": 0.61, "charge": -0.58, "hydrogen_bonds_accepted": 0, "angle_from_the_leaving_atom": 127}, {"atoms": "Ge2–F3", "group": "F", "length_ang": 1.846, "bond_order": 0.5, "charge": -0.61, "hydrogen_bonds_accepted": 1, "angle_from_the_leaving_atom": 93}, {"atoms": "Ge2–F4", "group": "F", "length_ang": 1.775, "bond_order": 0.6, "charge": -0.59, "hydrogen_bonds_accepted": 0, "angle_from_the_leaving_atom": 121}, {"atoms": "Ge2–F6", "group": "F", "length_ang": 1.853, "bond_order": 0.49, "charge": -0.61, "hydrogen_bonds_accepted": 1, "angle_from_the_leaving_atom": 92}]}, {"point": "saddle 8", "what": "Between the two ends of its descents, H11 moves from F7 to O10 and H15 moves from O10 to N5.", "unstable_mode_per_cm": "836i", "that_mode_mostly_changes": ["N5–H15", "O10–H15"], "free_energy_at_25_C_kJ_per_mol": {"ωB97M-V": -14.4, "PBE0-D3(BJ)": -19.9, "r²SCAN-D4": -35.7, "LC-ωPBE-D3(BJ)": -14.4, "ωB97M-V in C-PCM": -12.4}, "energy_without_thermal_terms_by_ωB97M-V_kJ_per_mol": -90.2, "centre": "Ge2", "centre's_charge": 1.89, "centre's_neighbours": [{"atoms": "Ge2–N5", "group": "NH₂, which leaves", "length_ang": 1.869, "bond_order": 0.72, "charge": -0.87, "hydrogen_bonds_accepted": 1}, {"atoms": "Ge2–F1", "group": "F", "length_ang": 1.78, "bond_order": 0.6, "charge": -0.56, "hydrogen_bonds_accepted": 1, "angle_from_the_leaving_atom": 119}, {"atoms": "Ge2–F3", "group": "F", "length_ang": 1.833, "bond_order": 0.51, "charge": -0.6, "hydrogen_bonds_accepted": 1, "angle_from_the_leaving_atom": 92}, {"atoms": "Ge2–F4", "group": "F", "length_ang": 1.77, "bond_order": 0.62, "charge": -0.58, "hydrogen_bonds_accepted": 0, "angle_from_the_leaving_atom": 125}, {"atoms": "Ge2–F6", "group": "F", "length_ang": 1.816, "bond_order": 0.54, "charge": -0.63, "hydrogen_bonds_accepted": 0, "angle_from_the_leaving_atom": 92}], "other_changing_bonds": [{"atoms": "N5–H15", "length_ang": 1.335, "bond_order": 0.39}, {"atoms": "F7–H11", "length_ang": 1.346, "bond_order": 0.25}, {"atoms": "O10–H11", "length_ang": 1.066, "bond_order": 0.59}, {"atoms": "O10–H15", "length_ang": 1.18, "bond_order": 0.45}]}, "intermediate 5", "saddle 6", "intermediate 6", "saddle 7", "the products' complex"], "barrier_at_25_C_kJ_per_mol": {"ωB97M-V": 87.6, "PBE0-D3(BJ)": 87.4, "r²SCAN-D4": 88.0, "LC-ωPBE-D3(BJ)": 91.8, "ωB97M-V in C-PCM": 85.3}}, "other_minima": [{"point": "intermediate 8", "what": "an adduct", "molecules": "GeH₅NOF₄ + F⁻ + 2 H₂O", "free_energy_at_25_C_kJ_per_mol": {"ωB97M-V": -86.6, "PBE0-D3(BJ)": -79.9, "r²SCAN-D4": -103.3, "LC-ωPBE-D3(BJ)": -81.4, "ωB97M-V in C-PCM": -97.1}, "energy_without_thermal_terms_by_ωB97M-V_kJ_per_mol": -175.8, "centre": "Ge2", "centre's_charge": 1.84, "centre's_neighbours": [{"atoms": "Ge2–N5", "group": "NH₃, which leaves", "length_ang": 2.021, "bond_order": 0.48, "charge": -0.75, "hydrogen_bonds_accepted": 0}, {"atoms": "Ge2–F1", "group": "F", "length_ang": 1.824, "bond_order": 0.52, "charge": -0.64, "hydrogen_bonds_accepted": 0, "angle_from_the_leaving_atom": 89}, {"atoms": "Ge2–F3", "group": "F", "length_ang": 1.816, "bond_order": 0.54, "charge": -0.63, "hydrogen_bonds_accepted": 0, "angle_from_the_leaving_atom": 178}, {"atoms": "Ge2–F4", "group": "F", "length_ang": 1.828, "bond_order": 0.52, "charge": -0.64, "hydrogen_bonds_accepted": 0, "angle_from_the_leaving_atom": 87}, {"atoms": "Ge2–F6", "group": "F", "length_ang": 1.828, "bond_order": 0.51, "charge": -0.64, "hydrogen_bonds_accepted": 0, "angle_from_the_leaving_atom": 88}, {"atoms": "Ge2–O10", "group": "OH₂", "length_ang": 1.925, "bond_order": 0.49, "charge": -0.75, "hydrogen_bonds_accepted": 0, "angle_from_the_leaving_atom": 92}]}], "net_reaction": {"about": "That bond's reaction with the neutral reagent, between separate molecules in the continuum with no explicit water, each at 1 mol/L but for water, which is pure. Against eight measured equilibria, ωB97M-V's net reactions are 28 kJ/mol (109%) too favourable for the four in which HF replaces a borate's OH, and 6 (47%) off on average for the rest. Against the NBS tables (Wagman et al., J. Phys. Chem. Ref. Data 11, Suppl. 2, 1982), ωB97M-V in SMD hydrates a lone HF 14 kJ/mol (43%) too weakly, and a water 4 kJ/mol (16%) too strongly, which by itself makes the side with HF too high.", "smiles": "F + [NH2][Ge]([F])([F])[F] >> N + [F][Ge]([F])([F])[F]", "free_energy_at_25_C_kJ_per_mol": {"ωB97M-V": 1.9, "PBE0-D3(BJ)": 4.7, "r²SCAN-D4": -4.2, "LC-ωPBE-D3(BJ)": 4.5, "CCSD(T)": 5.2, "ωB97M-V in C-PCM": 1.7}, "energy_without_thermal_terms_by_ωB97M-V_kJ_per_mol": 2.4}, "other_saddles_or_held_points": {"about": "These are the structures' own B3LYP-D4 energies, with no thermal terms, above the reactants' complex. None is on the paths above.", "list": [{"between": ["intermediate 8", "intermediate 5"], "is_a_saddle": true, "energy_kJ_per_mol": -53.7, "changing_bonds_ang": ["Ge–O 3.21"]}, {"between": ["the products' complex", "intermediate 8"], "is_a_saddle": true, "energy_kJ_per_mol": -45.4, "changing_bonds_ang": ["Ge–N 3.47", "F–H 1.02", "O–H 1.40"]}, {"between": ["intermediate 8", "intermediate 2"], "is_a_saddle": true, "energy_kJ_per_mol": -43.6, "changing_bonds_ang": ["Ge–F 2.64", "N–H 1.16", "F–H 1.03", "F–H 1.30", "O–H 1.38"]}]}, "starts_in_the_search": 7978, "doubts": ["Some of these results are doubtful; see the notes after them."], "series": ["MF₃–NH₂, in which what changes is the element M", "GeF₃–NH₂ with each etchant"], "structures_ang": {"the separate cluster": ["N 0.252 -0.089 -1.194", "Ge 0.010 0.111 0.563", "F 0.091 1.783 1.042", "F 1.253 -0.697 1.476", "F -1.459 -0.434 1.341", "H 0.307 -1.072 -1.475", "H -0.455 0.397 -1.753"], "the reactants' complex": ["F -0.034 -2.298 1.771", "Ge 1.281 -1.441 0.990", "F 2.699 -2.304 1.511", "F 1.312 0.051 1.884", "N 1.240 -1.179 -0.776", "F -1.285 -0.109 -1.583", "F -0.658 2.075 -1.317", "O -2.383 -0.609 0.843", "O -1.492 2.041 1.360", "O 2.081 1.617 -1.313", "H 1.588 -1.991 -1.295", "H 0.299 -0.910 -1.115", "H -0.976 1.007 -1.469", "H -1.154 2.188 0.454", "H -2.005 -0.526 -0.062", "H -1.826 1.119 1.322", "H -1.841 -1.287 1.277", "H 2.012 0.653 -1.162", "H 1.143 1.900 -1.320"], "held point 1": ["F -0.294 -2.587 2.074", "Ge 0.971 -1.885 1.097", "F 2.269 -3.047 1.184", "F 1.529 -0.572 2.092", "N 0.626 -1.409 -0.591", "F -1.911 -0.238 -1.081", "F -1.137 1.392 -2.512", "O 0.500 2.451 0.973", "O -1.493 0.519 1.431", "O 1.420 1.271 -1.441", "H 0.851 -2.165 -1.244", "H -0.350 -1.092 -0.740", "H -1.516 0.638 -1.855", "H -1.738 0.250 0.512", "H -0.219 1.815 1.185", "H -2.321 0.812 1.840", "H 0.889 2.091 0.146", "H 1.341 0.338 -1.144", "H 0.582 1.417 -1.927"], "intermediate 1": ["F -1.199 -2.272 0.040", "Ge 0.355 -1.594 0.723", "F 0.422 -2.985 1.837", "F 1.781 -0.872 1.619", "N 1.160 -1.432 -0.909", "F -2.088 1.419 -1.771", "F -2.716 0.501 0.263", "O 0.582 2.066 1.056", "O -0.643 -0.153 1.370", "O 0.679 1.335 -1.547", "H 2.176 -1.516 -0.870", "H 0.785 -2.068 -1.614", "H -2.387 1.008 -0.858", "H -0.112 0.733 1.365", "H 0.723 1.903 0.082", "H -1.556 0.057 0.895", "H 1.469 2.112 1.446", "H 0.852 0.371 -1.405", "H -0.284 1.386 -1.722"], "saddle 1": ["F -0.969 -2.368 -0.672", "Ge 0.227 -1.724 0.564", "F -0.028 -3.206 1.524", "F 1.271 -1.072 1.926", "N 1.548 -1.451 -0.677", "F -2.978 0.249 -0.466", "F -2.412 2.470 -0.502", "O -0.146 1.903 0.798", "O -0.969 -0.375 0.963", "O 1.679 1.345 -1.057", "H 2.482 -1.631 -0.302", "H 1.415 -1.993 -1.532", "H -2.711 1.410 -0.503", "H -0.541 0.691 0.960", "H -0.917 2.298 0.321", "H -1.781 -0.302 0.366", "H 0.577 1.804 0.109", "H 1.663 0.351 -0.981", "H 2.589 1.601 -0.838"], "intermediate 2": ["F -1.103 -2.201 -0.168", "Ge 0.177 -1.508 0.975", "F 0.031 -3.003 1.947", "F 1.449 -0.927 2.176", "N 1.372 -1.324 -0.446", "F -2.763 0.599 -0.391", "F -1.417 0.955 -2.230", "O 0.545 2.169 0.951", "O -0.872 -0.130 1.446", "O 0.922 1.041 -1.377", "H 2.346 -1.396 -0.144", "H 1.204 -2.018 -1.179", "H -2.154 0.765 -1.248", "H -0.018 1.415 1.259", "H -0.041 2.942 0.940", "H -1.622 -0.010 0.820", "H 0.826 1.586 -0.526", "H 1.141 0.037 -1.026", "H -0.023 1.007 -1.777"], "saddle 2": ["F -0.151 -3.225 1.335", "Ge -0.165 -1.452 1.134", "F 0.019 -1.755 -0.710", "F -0.276 -1.281 2.960", "N 1.439 -0.482 1.108", "F 0.702 2.301 -1.623", "F -2.697 0.206 -1.521", "O 1.025 1.980 0.714", "O -0.504 0.215 -2.443", "O -1.748 -0.663 0.960", "H -0.132 -0.518 -1.902", "H 2.055 -0.798 0.353", "H 1.944 -0.573 1.994", "H 0.865 2.142 -0.357", "H 1.196 0.861 0.901", "H 0.206 2.229 1.174", "H -1.741 0.253 -1.969", "H -2.020 -0.485 0.035", "H -0.016 1.047 -2.144"], "intermediate 3": ["F -1.052 -2.185 -0.223", "Ge 0.122 -1.489 0.995", "F 0.022 -3.009 1.908", "F 1.426 -0.928 2.143", "N 1.417 -1.352 -0.447", "F -2.771 0.564 -0.288", "F -1.641 0.932 -2.241", "O 0.543 2.251 1.048", "O -0.896 -0.098 1.411", "O 0.943 1.172 -1.495", "H 2.382 -1.416 -0.106", "H 1.270 -2.075 -1.161", "H -2.205 0.752 -1.289", "H -0.012 1.470 1.283", "H -0.064 3.006 1.068", "H -1.648 0.048 0.773", "H 0.853 1.660 -0.643", "H 1.292 -0.406 -0.910", "H 0.018 1.102 -1.827"], "saddle 3": ["F -0.906 1.327 -2.647", "Ge -0.360 0.914 -1.005", "F -1.634 -0.382 -0.777", "F -1.380 1.954 0.032", "N 0.974 2.405 -0.983", "F 0.001 -0.408 3.009", "F 0.858 1.117 1.540", "O 0.571 -2.838 -0.297", "O 0.978 -0.249 -1.085", "O -1.398 -2.042 1.447", "H 1.394 2.425 -0.045", "H 0.546 3.318 -1.163", "H -1.677 -1.431 0.738", "H 0.160 -3.414 -0.960", "H 0.737 -1.183 -0.857", "H 0.445 0.379 2.262", "H -0.900 -1.464 2.076", "H -0.133 -2.686 0.382", "H 1.723 2.260 -1.668"], "intermediate 4": ["F -0.069 1.309 -2.495", "Ge 0.079 1.646 -0.707", "F -0.962 3.134 -0.826", "F 1.564 2.681 -0.978", "N 1.344 0.080 -0.543", "F 0.236 1.871 1.125", "F -1.749 -1.632 -1.293", "O 0.042 -2.321 0.636", "O -0.176 -0.402 2.702", "O -1.444 0.558 -0.429", "H 2.153 0.340 0.029", "H 0.917 -0.759 -0.115", "H 1.698 -0.190 -1.466", "H 0.440 -3.204 0.616", "H -0.645 -2.313 -0.063", "H -0.008 0.420 2.202", "H -0.112 -1.109 2.028", "H -1.699 0.541 0.507", "H -1.608 -0.648 -0.930"], "saddle 4": ["F 1.645 0.994 -1.793", "Ge 0.405 -0.279 -2.201", "F 1.727 -1.474 -2.235", "F -0.747 -1.651 -2.516", "N 1.435 -0.873 0.906", "F 0.216 0.345 -3.854", "F -1.421 0.545 2.599", "O -2.111 -0.920 0.810", "O -0.086 2.255 0.831", "O -0.780 0.409 -1.056", "H 1.896 -0.023 0.576", "H 2.157 -1.439 1.356", "H 0.785 -0.586 1.639", "H -1.723 -0.110 1.870", "H -1.749 -1.813 0.926", "H -0.483 1.741 1.564", "H 0.862 2.278 1.030", "H -1.622 -0.527 0.030", "H -0.408 1.128 -0.482"], "the products' complex": ["F 1.436 -2.959 -1.078", "Ge -0.003 -1.867 -0.741", "F -0.384 -1.885 -2.533", "F -1.091 -3.324 -0.485", "N -0.998 1.729 0.563", "F 1.068 -0.377 -1.013", "F -1.482 -0.745 -0.532", "O 0.747 0.527 2.418", "O 0.773 2.223 -1.644", "O 0.399 -1.762 1.069", "H 0.911 1.254 -1.545", "H -1.396 0.851 0.177", "H -0.448 2.178 -0.195", "H -0.351 1.456 1.339", "H 1.677 0.780 2.313", "H 0.339 2.327 -2.504", "H -1.735 2.354 0.901", "H -0.120 -2.420 1.556", "H 0.658 -0.340 1.933"], "saddle 5": ["F -1.335 2.430 0.316", "Ge -1.691 0.898 -0.504", "F -0.283 1.242 -1.597", "F -2.963 1.276 -1.657", "N -1.316 -0.987 -0.754", "F -2.730 0.436 0.890", "F 0.392 -1.974 0.908", "O 2.149 1.384 -0.131", "O 2.490 -1.427 -0.650", "O 0.526 0.416 1.868", "H -0.941 -1.153 -1.694", "H -2.185 -1.525 -0.658", "H -0.607 -1.391 -0.043", "H 1.649 1.119 0.678", "H 1.443 1.510 -0.789", "H 2.500 -0.452 -0.553", "H 1.733 -1.699 -0.076", "H 0.667 0.446 2.826", "H 0.501 -0.550 1.620"], "intermediate 5": ["F -1.311 0.744 0.977", "Ge -0.462 1.970 -0.049", "F 0.440 2.511 1.383", "F -2.007 2.745 -0.410", "N 0.204 0.570 -1.159", "F 1.765 -1.010 0.175", "F 0.401 3.223 -1.031", "O -0.105 -2.811 0.205", "O 1.972 0.252 2.472", "O -1.685 -1.508 -1.615", "H -0.568 -0.084 -1.430", "H 0.650 0.935 -2.007", "H 0.913 -0.039 -0.618", "H -0.479 -2.836 1.099", "H 0.638 -2.144 0.250", "H 1.906 -0.242 1.613", "H 1.488 1.076 2.300", "H -2.550 -1.309 -1.226", "H -1.210 -2.043 -0.928"], "saddle 6": ["F 1.928 -0.249 -1.846", "Ge 0.961 1.118 -1.268", "F 0.904 2.389 -2.490", "F -0.517 0.295 -1.900", "N -0.002 1.581 0.336", "F 0.771 -0.799 1.007", "F 2.453 1.790 -0.490", "O -1.712 -1.542 0.862", "O -2.797 0.949 0.427", "O 2.494 -2.658 0.434", "H 0.297 2.480 0.730", "H 0.264 0.792 0.974", "H -3.283 0.952 -0.410", "H -0.740 -1.312 0.899", "H -1.806 -2.127 0.095", "H -2.500 0.011 0.548", "H -1.038 1.551 0.231", "H 1.832 -1.952 0.674", "H 2.492 -3.266 1.187"], "intermediate 6": ["F -0.854 -0.885 -0.876", "Ge -1.835 0.012 0.403", "F -2.763 0.923 1.683", "F -1.359 1.609 -0.396", "N -0.192 0.171 1.544", "F -3.307 -0.096 -0.647", "F -2.220 -1.579 1.208", "O 2.357 0.278 0.056", "O 1.023 2.047 -1.634", "O 1.489 -2.236 -0.880", "H 0.696 0.214 1.005", "H -0.243 1.016 2.120", "H 0.586 -1.851 -0.860", "H 2.198 -0.623 -0.300", "H 1.973 0.886 -0.617", "H 0.957 1.753 -2.556", "H 0.131 1.894 -1.255", "H -0.127 -0.627 2.183", "H 1.490 -2.905 -0.179"], "saddle 7": ["F 1.181 2.497 -1.278", "Ge 0.394 2.247 0.297", "F -0.639 1.277 1.389", "F 1.765 1.170 0.754", "N -1.031 0.196 -1.419", "F 0.895 3.616 1.283", "F -1.098 2.992 -0.364", "O 0.417 -2.997 0.603", "O 1.500 -1.041 -0.984", "O -1.600 -1.397 1.692", "H -0.885 -1.970 1.332", "H -1.625 -0.315 -0.761", "H -1.263 -0.491 1.582", "H 1.074 -3.254 1.267", "H -1.087 -0.305 -2.310", "H -1.484 1.098 -1.579", "H 0.662 -0.551 -1.177", "H 0.876 -2.330 0.033", "H 1.949 -0.442 -0.362"], "held point 2": ["F 0.956 4.002 -0.113", "Ge 1.067 2.272 -0.319", "F 2.043 1.789 1.037", "F 2.146 2.068 -1.675", "N -0.542 1.491 -0.384", "F 1.927 -0.980 -0.499", "F 1.437 -1.487 1.675", "O -0.372 -1.046 -1.895", "O -0.998 -0.340 1.841", "O -2.184 -2.028 0.014", "H -1.272 2.163 -0.637", "H -0.559 0.683 -1.033", "H 1.693 -1.234 0.599", "H -1.007 -1.476 -1.279", "H 0.496 -1.099 -1.431", "H -0.891 0.396 1.199", "H -0.104 -0.756 1.868", "H -2.029 -2.944 0.290", "H -1.807 -1.473 0.743"], "intermediate 7": ["F -1.296 3.223 0.510", "Ge -0.686 1.570 0.291", "F -1.053 1.226 2.066", "F 1.041 1.427 0.675", "N -1.644 0.122 -0.285", "F -0.202 2.022 -1.440", "F 1.576 -2.179 1.033", "O -0.047 -1.177 3.073", "O 1.471 0.161 -2.581", "O 0.342 -1.713 -0.954", "H -2.092 0.280 -1.190", "H -2.341 -0.192 0.392", "H 1.052 -1.968 0.147", "H -0.395 -0.331 2.732", "H 0.535 -1.509 2.362", "H 2.386 0.395 -2.362", "H 0.930 0.902 -2.233", "H -0.431 -1.141 -0.674", "H 0.854 -1.118 -1.562"], "saddle 8": ["F -2.108 -0.580 -0.487", "Ge -1.701 0.357 0.971", "F -0.741 -1.087 1.567", "F -2.787 0.159 2.355", "N -0.176 1.437 0.962", "F -2.739 1.715 0.356", "F 2.055 -0.769 -1.427", "O -0.163 -2.187 -1.897", "O 2.025 -1.405 1.172", "O 1.001 1.394 -1.260", "H 1.473 0.443 -1.362", "H -0.416 2.413 1.162", "H 0.512 1.124 1.655", "H 0.674 -1.687 -1.739", "H 0.428 1.411 -0.228", "H 1.072 -1.335 1.367", "H 2.083 -1.184 0.212", "H 0.342 1.466 -1.970", "H -0.836 -1.686 -1.407"], "intermediate 8": ["F -0.389 1.074 -2.431", "Ge 0.091 1.677 -0.778", "F -1.046 3.087 -0.919", "F 1.450 2.676 -1.483", "N 1.416 0.157 -0.640", "F 0.553 2.168 0.921", "F -1.858 -1.494 -1.005", "O 0.135 -2.298 0.474", "O -0.729 -0.512 2.367", "O -1.318 0.598 -0.033", "H 2.209 0.435 -0.054", "H 1.021 -0.710 -0.239", "H 1.787 -0.074 -1.566", "H 0.347 -3.242 0.465", "H -0.646 -2.172 -0.130", "H 0.017 -0.090 2.820", "H -0.334 -1.261 1.861", "H -1.128 0.341 0.911", "H -1.580 -0.360 -0.541"]}, "notes_on_the_results": {"doubts": ["Another path's highest level is nearly as low, and its barrier differs by over 10 kJ/mol. Which of the two is taken is uncertain."]}, "run_times": ["search by a learned potential (OrbMol-v2) plus a model of solvation, 2 runs (12 to 19 atoms): 333 to 1,841 s each on 16 vCPUs (AMD EPYC, Intel Xeon).", "convergence of saddles, with the descents to their ends, by B3LYP-D4 in C-PCM water, in PySCF, 13 runs (19 atoms): 151 to 659 s each on 8 vCPUs (AMD EPYC, Intel Xeon).", "relaxation of the lowest candidates by B3LYP-D4 in C-PCM water, in PySCF, 13 runs (19 atoms): 27 to 648 s each on 8 vCPUs (AMD EPYC, Intel Xeon).", "vibrations by B3LYP-D4 in C-PCM water, in PySCF, 20 runs (19 atoms): 260 to 673 s each on 16 vCPUs (AMD EPYC, Intel Xeon).", "def2-TZVPD single points in PySCF, in four functionals in SMD water, and in ωB97M-V also in C-PCM and a vacuum, 28 runs (2 to 19 atoms): 11 to 796 s each on 4 vCPUs (AMD EPYC, Intel Xeon).", "search by a learned potential (OrbMol-v2) plus a model of solvation, 4 runs (2 to 7 atoms): 11 to 112 s each on 4 vCPUs (AMD EPYC).", "relaxation of the lowest candidates by B3LYP-D4 in C-PCM water, in PySCF, 5 runs (2 to 12 atoms): 12 to 105 s each on 4 vCPUs (AMD EPYC, Intel Xeon).", "vibrations by B3LYP-D4 in C-PCM water, in PySCF, 5 runs (2 to 12 atoms): 7 to 189 s each on 4 vCPUs (AMD EPYC)."]}